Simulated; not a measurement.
{"series": "Ions by the loss of F from WHₙF2, in the gas", "what_changes": "the number of H ligands, n", "about": "These values are gathered from the members' own records, and the series may have further members that aren't given here. A pair of members is compared in the methods that have both. The methods disagree on it if two put it in opposite orders, each by more than any stated margin, and it's otherwise too close to tell if one is within that margin. Signs are counted likewise. A percentage is null where the mean size is within the margin. Agreement between methods doesn't show that they're right.", "quantities": [{"quantity": "the threshold at 0 K of dissociative attachment, with the electron on what is lost, in eV", "methods_and_checks": ["A threshold is the least energy that an electron has to bring for the parts at rest, with no barrier or resonance calculated, and a negative one means that the step gives out energy. Single points in PySCF, in a triple-zeta basis with diffuse functions (quadruple zeta for CCSD(T)), on ωB97X-D3(BJ) structures, with a shared spin–orbit shift and, unless the value is vertical, zero-point energy. A member may never have been made. Each ion has the lowest form that any start reached. Other isomers weren't searched for, and may lie lower. Thresholds of attachment aren't checked against measurements."], "members": [{"member": "e⁻ + WF2 → WF + F⁻", "note": "The methods disagree on the spin of WF2: the singlet is lower in r²SCAN-D4, by up to 0.13 eV. The relaxed WF2 is taken as the triplet in every method. The methods disagree on the spin of WF2: the quintet is lower in r²SCAN-D4, by up to 0.09 eV. The relaxed WF2 is taken as the triplet in every method.", "ωB97M-V": 3.27, "PBE0-D3(BJ)": 2.8, "r²SCAN-D4": 2.74, "B2GP-PLYP-D3(BJ)": 3.19, "CCSD(T)": 3.05}, {"member": "e⁻ + WHF2 → WHF + F⁻", "note": "The doublet of WHF2 lies too close to its quartet to be sure of its spin.", "ωB97M-V": 2.55, "PBE0-D3(BJ)": 2.53, "r²SCAN-D4": 2.62, "B2GP-PLYP-D3(BJ)": 2.55, "CCSD(T)": 2.5}, {"member": "e⁻ + WH2F2 → WH2F + F⁻", "note": "The singlet of WH2F2 lies too close to its triplet to be sure of its spin.", "ωB97M-V": 2.5, "PBE0-D3(BJ)": 2.46, "r²SCAN-D4": 2.6, "B2GP-PLYP-D3(BJ)": 2.48, "CCSD(T)": 2.43}], "agreement": {"margin": 0.05, "all methods": {"on_each_member's_sign": {"agree": 3, "disagree": 0}, "on_each_pair's_order": {"agree": 2, "disagree": 0, "too_close_to_tell": 1}}, "PBE0-D3(BJ) against ωB97M-V": {"on_each_member's_sign": {"agree": 3, "disagree": 0}, "on_each_pair's_order": {"agree": 2, "disagree": 0, "too_close_to_tell": 1}, "mean_difference": -0.177, "mean_absolute_difference_as_percent_of_the_mean_size": 6.4, "mean_absolute_difference_in_changes_between_members_as_percent_of_their_mean_size": 58.4}, "r²SCAN-D4 against ωB97M-V": {"on_each_member's_sign": {"agree": 3, "disagree": 0}, "on_each_pair's_order": {"agree": 2, "disagree": 0, "too_close_to_tell": 1}, "mean_difference": -0.12, "mean_absolute_difference_as_percent_of_the_mean_size": 8.4, "mean_absolute_difference_in_changes_between_members_as_percent_of_their_mean_size": 81.8}, "B2GP-PLYP-D3(BJ) against ωB97M-V": {"on_each_member's_sign": {"agree": 3, "disagree": 0}, "on_each_pair's_order": {"agree": 2, "disagree": 0, "too_close_to_tell": 1}, "mean_difference": -0.0333, "mean_absolute_difference_as_percent_of_the_mean_size": 1.2, "mean_absolute_difference_in_changes_between_members_as_percent_of_their_mean_size": 10.4}, "CCSD(T) against ωB97M-V": {"on_each_member's_sign": {"agree": 3, "disagree": 0}, "on_each_pair's_order": {"agree": 2, "disagree": 0, "too_close_to_tell": 1}, "mean_difference": -0.113, "mean_absolute_difference_as_percent_of_the_mean_size": 4.1, "mean_absolute_difference_in_changes_between_members_as_percent_of_their_mean_size": 22.1}}}, {"quantity": "the threshold at 0 K of dissociative ionisation, in eV", "methods_and_checks": ["A threshold is the least energy that an electron has to bring for the parts at rest, with no barrier or resonance calculated, and a negative one means that the step gives out energy. Single points in PySCF, in a triple-zeta basis with diffuse functions (quadruple zeta for CCSD(T)), on ωB97X-D3(BJ) structures, with a shared spin–orbit shift and, unless the value is vertical, zero-point energy. A member may never have been made. Each ion has the lowest form that any start reached. Other isomers weren't searched for, and may lie lower. The check that follows covers only the members that are marked as within it. On 16 measured thresholds of dissociative ionisation (of halomethanes, three hydrides and three carbonyls), ωB97M-V is off by a mean of 0.25 eV (2.1%), which passes the limit of 3% that was set beforehand, as do its trends."], "members": [{"member": "e⁻ + WF2 → WF⁺ + F + 2 e⁻", "note": "The methods disagree on the spin of WF2: the singlet is lower in r²SCAN-D4, by up to 0.13 eV. The relaxed WF2 is taken as the triplet in every method. The methods disagree on the spin of WF2: the quintet is lower in r²SCAN-D4, by up to 0.09 eV. The relaxed WF2 is taken as the triplet in every method.", "ωB97M-V": 14.58, "PBE0-D3(BJ)": 14.1, "r²SCAN-D4": 14.12, "B2GP-PLYP-D3(BJ)": 14.47, "CCSD(T)": 14.39}, {"member": "e⁻ + WHF2 → WHF⁺ + F + 2 e⁻", "note": "The doublet of WHF2 lies too close to its quartet to be sure of its spin.", "ωB97M-V": 14.15, "PBE0-D3(BJ)": 14.1, "r²SCAN-D4": 14.23, "B2GP-PLYP-D3(BJ)": 14.15, "CCSD(T)": 14.14}, {"member": "e⁻ + WH2F2 → WH2F⁺ + F + 2 e⁻", "note": "The singlet of WH2F2 lies too close to its triplet to be sure of its spin.", "ωB97M-V": 14.34, "PBE0-D3(BJ)": 14.22, "r²SCAN-D4": 14.39, "B2GP-PLYP-D3(BJ)": 14.3, "CCSD(T)": 14.28}], "agreement": {"margin": 0.05, "all methods": {"on_each_member's_sign": {"agree": 3, "disagree": 0}, "on_each_pair's_order": {"agree": 1, "disagree": 2}}, "PBE0-D3(BJ) against ωB97M-V": {"on_each_member's_sign": {"agree": 3, "disagree": 0}, "on_each_pair's_order": {"agree": 1, "disagree": 1, "too_close_to_tell": 1}, "mean_difference": -0.217, "mean_absolute_difference_as_percent_of_the_mean_size": 1.5, "mean_absolute_difference_in_changes_between_members_as_percent_of_their_mean_size": 100.0}, "r²SCAN-D4 against ωB97M-V": {"on_each_member's_sign": {"agree": 3, "disagree": 0}, "on_each_pair's_order": {"agree": 1, "disagree": 2}, "mean_difference": -0.11, "mean_absolute_difference_as_percent_of_the_mean_size": 1.4, "mean_absolute_difference_in_changes_between_members_as_percent_of_their_mean_size": 125.6}, "B2GP-PLYP-D3(BJ) against ωB97M-V": {"on_each_member's_sign": {"agree": 3, "disagree": 0}, "on_each_pair's_order": {"agree": 3, "disagree": 0}, "mean_difference": -0.05, "mean_absolute_difference_as_percent_of_the_mean_size": 0.3, "mean_absolute_difference_in_changes_between_members_as_percent_of_their_mean_size": 25.6}, "CCSD(T) against ωB97M-V": {"on_each_member's_sign": {"agree": 3, "disagree": 0}, "on_each_pair's_order": {"agree": 3, "disagree": 0}, "mean_difference": -0.0867, "mean_absolute_difference_as_percent_of_the_mean_size": 0.6, "mean_absolute_difference_in_changes_between_members_as_percent_of_their_mean_size": 41.9}}}, {"quantity": "the threshold at 0 K of dissociative attachment, with the electron on what remains, in eV", "methods_and_checks": ["A threshold is the least energy that an electron has to bring for the parts at rest, with no barrier or resonance calculated, and a negative one means that the step gives out energy. Single points in PySCF, in a triple-zeta basis with diffuse functions (quadruple zeta for CCSD(T)), on ωB97X-D3(BJ) structures, with a shared spin–orbit shift and, unless the value is vertical, zero-point energy. A member may never have been made. Each ion has the lowest form that any start reached. Other isomers weren't searched for, and may lie lower. Thresholds of attachment aren't checked against measurements."], "members": [{"member": "e⁻ + WF2 → WF⁻ + F", "note": "The methods disagree on the spin of WF2: the singlet is lower in r²SCAN-D4, by up to 0.13 eV. The relaxed WF2 is taken as the triplet in every method. The methods disagree on the spin of WF2: the quintet is lower in r²SCAN-D4, by up to 0.09 eV. The relaxed WF2 is taken as the triplet in every method.", "ωB97M-V": 5.25, "PBE0-D3(BJ)": 4.98, "r²SCAN-D4": 5.05, "B2GP-PLYP-D3(BJ)": 5.3, "CCSD(T)": 5.05}, {"member": "e⁻ + WHF2 → WHF⁻ + F", "note": "The methods disagree on the spin of WHF⁻: the sextet is lower in PBE0-D3(BJ) and r²SCAN-D4, by up to 0.13 eV. The relaxed WHF⁻ is taken as the quartet in every method. The doublet of WHF2 lies too close to its quartet to be sure of its spin.", "ωB97M-V": 4.64, "PBE0-D3(BJ)": 4.75, "r²SCAN-D4": 4.97, "B2GP-PLYP-D3(BJ)": 4.78, "CCSD(T)": 4.59}, {"member": "e⁻ + WH2F2 → WH2F⁻ + F", "note": "The singlet of WH2F2 lies too close to its triplet to be sure of its spin.", "ωB97M-V": 4.83, "PBE0-D3(BJ)": 4.63, "r²SCAN-D4": 4.87, "B2GP-PLYP-D3(BJ)": 4.87, "CCSD(T)": 4.67}], "agreement": {"margin": 0.05, "all methods": {"on_each_member's_sign": {"agree": 3, "disagree": 0}, "on_each_pair's_order": {"agree": 2, "disagree": 1}}, "PBE0-D3(BJ) against ωB97M-V": {"on_each_member's_sign": {"agree": 3, "disagree": 0}, "on_each_pair's_order": {"agree": 2, "disagree": 1}, "mean_difference": -0.12, "mean_absolute_difference_as_percent_of_the_mean_size": 3.9, "mean_absolute_difference_in_changes_between_members_as_percent_of_their_mean_size": 62.3}, "r²SCAN-D4 against ωB97M-V": {"on_each_member's_sign": {"agree": 3, "disagree": 0}, "on_each_pair's_order": {"agree": 2, "disagree": 1}, "mean_difference": 0.0567, "mean_absolute_difference_as_percent_of_the_mean_size": 3.9, "mean_absolute_difference_in_changes_between_members_as_percent_of_their_mean_size": 86.9}, "B2GP-PLYP-D3(BJ) against ωB97M-V": {"on_each_member's_sign": {"agree": 3, "disagree": 0}, "on_each_pair's_order": {"agree": 3, "disagree": 0}, "mean_difference": 0.0767, "mean_absolute_difference_as_percent_of_the_mean_size": 1.6, "mean_absolute_difference_in_changes_between_members_as_percent_of_their_mean_size": 16.4}, "CCSD(T) against ωB97M-V": {"on_each_member's_sign": {"agree": 3, "disagree": 0}, "on_each_pair's_order": {"agree": 3, "disagree": 0}, "mean_difference": -0.137, "mean_absolute_difference_as_percent_of_the_mean_size": 2.8, "mean_absolute_difference_in_changes_between_members_as_percent_of_their_mean_size": 24.6}}}]}